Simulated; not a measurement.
{"formula": "LiMg2InTe4", "space_group": "I-42m", "property": "band gap", "method": {"name": "HSE06, without phonons or spin–orbit coupling, but for the values that name the coupling", "program": "dft", "known_error": "In our tests on 150 semiconductors to which it gave 1 to 4 eV, HSE06 missed the measured gap by 0.3 eV on average, and was up to about 1 eV too narrow in ionic ones."}, "notes": ["The change that spin–orbit coupling makes to the gap is from HSE06 made self-consistent with it.", "In our tests on 16 gaps under 4 eV, HSE06 with the coupling was 0.2 eV narrower than measured on average, and it can be 1 eV narrower in an ionic crystal."], "values": {"band_gap_eV": 2.68, "gap_type": "direct", "valence_top_at": "Γ", "conduction_bottom_at": "Γ", "least_direct_gap_eV": 2.68, "band_gap_with_spin_orbit_eV": 2.4, "least_direct_gap_with_spin_orbit_eV": 2.4}, "structure": {"cell": {"a": 6.455, "c": 12.707}, "sites": [["Li", "2a", 0, 0, 0], ["Mg", "4d", 0, 0.5, 0.25], ["In", "2b", 0, 0, 0.5], ["Te", "8i", 0.2469, 0.2469, 0.1244]], "relaxed_in": "r²SCAN+rVV10", "starting_structure": "a calculated one, made by putting other elements into a structure from the Materials Project or the Crystallography Open Database and relaxing it with the learned potential PET-OMat"}, "ground_state": {"method": "r²SCAN+rVV10", "program": "dft", "energy_above_hull_meV_per_atom": 3, "band_gap_eV": 2.25, "band_gap_with_spin_orbit_eV": 2.01, "magnetic_order": "none"}, "run_times": {"this_property": ["HSE06 single point with band energies (8 atoms, 32 k-points, bands at 3 k-points): 11 s on 16 vCPUs (Intel Xeon 6975P-C).", "HSE06 single point (8 atoms, 16 k-points): 9 s on 16 vCPUs (Intel Xeon).", "HSE06+SOC single point (8 atoms, 16 k-points): 53 s on 16 vCPUs (Intel Xeon).", "Together these used 19 vCPU-minutes."]}}